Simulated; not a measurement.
{"formula": "NaAsS2", "space_group": "P2_1/c", "property": "relaxed structure and ground state", "method": {"name": "r²SCAN+D4", "program": "dft", "in_general": "The crystal is relaxed with density functional theory in a plane-wave PAW code, using r²SCAN+D4, with spin. That is r²SCAN, a meta-GGA functional, with the D4 correction for dispersion forces. DFT starts from a learned potential's guess (PET-MAD or PET-OMat) where that lies near the starting structure, and from the starting structure too where the guess goes far. A few collinear magnetic orders are tried wherever a moment survives, and the relaxation keeps the starting symmetry unless such an order lowers it. All this is at 0 K, for perfectly ordered crystals, without zero-point energy, spin–orbit coupling or a Hubbard U. D4 adds an attraction between pairs of atoms, whose strength goes by their elements, their numbers of neighbours and their estimated charges, and a term for triples. For many elements the pairs' strength can change abruptly with the number of neighbours, which put steps of up to 40 meV per atom in the energies of their measured crystals as we scaled the cells. Such steps turned up with Be, Na, Mg, K, Ca, Cr, Mn, Fe, Co, Ni, Rb, Sr, Tc, Ru, Pd, In, Sn, Cs, Ba, Eu, Re, Os, Tl and Pb, though seldom with some of them. Smaller ones, of up to about 7 meV per atom, also turned up with some of the other elements, most often Mo and W."}, "notes": ["The dispersion term of r²SCAN+D4 can change abruptly with an atom's number of neighbours. As we scaled measured crystals' cells, this put steps of up to 18 meV per atom in the energies of some with Na. We didn't check this crystal or its elements' references for such a step. One could make its cell and energy wrong."], "structure": {"cell": {"a": 5.796, "b": 11.367, "c": 5.575, "beta": 91.69}, "sites": [["Na", "4e", 0.0042, 0.1246, 0.2668], ["As", "4e", 0.4505, 0.143, 0.7632], ["S", "4e", 0.077, 0.1249, 0.7701], ["S", "4e", 0.486, 0.6591, 0.1485]], "relaxed_in": "r²SCAN+D4", "starting_structure": "a measured one from the Crystallography Open Database", "before_relaxation": {"space_group": "P2_1/c", "cell": {"a": 5.859, "b": 11.291, "c": 5.569, "beta": 92.95}, "sites": [["Na", "4e", 0.0095, 0.1246, 0.2687], ["As", "4e", 0.4606, 0.1416, 0.7779], ["S", "4e", 0.0922, 0.1242, 0.7753], ["S", "4e", 0.4768, 0.6607, 0.1303]]}}, "values": {"volume_Å3_per_atom": 22.94, "density_g_per_cm3": 2.93, "formation_energy_eV_per_atom": -0.716, "band_gap_eV": 1.56, "least_direct_gap_eV": 1.62, "magnetic_order": "none"}, "measured": ["Measured at an unlisted temperature: a = 5.859 Å, b = 11.291 Å, c = 5.569 Å and β = 92.95° (Palazzi and Jaulmes, Acta Crystallographica B 33, 908, 1977; COD 2107325). The relaxed volume is 0.2% smaller. In the measured cell, the relaxed fractional coordinates put every atom within 0.12 Å of its measured place."], "notes_on_the_results": {"notes": ["Relaxed NaAsS₂: space group P2_1/c, 16 atoms in the primitive cell, 22.94 Å³ per atom, 2.93 g/cm³", "Neighbours: Na has 6 S at 2.81 to 3.00 Å [NaS₆ octahedron, angles 74 to 109°]. As has 3 S (1 at 2.18, 1 at 2.33 and 1 at 2.34 Å) [AsS₃ trigonal pyramid]. S1 has 1 As at 2.18 Å and 4 Na (1 at 2.81, 1 at 2.82 and 2 at 2.88 Å). S2 has 2 As at 2.33 and 2.34 Å (105° apart) and 2 Na at 2.92 and 3.00 Å. The shortest Na–Na distance is 3.85 Å.", "DFT ends in this structure both from the starting structure and from a learned potential's guess.", "Formation energy: −0.716 eV per atom, from bcc Na (space group Im-3m), grey As (space group R-3m) and orthorhombic S₈ (space group Fddd).", "Magnetism: no moments survive from a start with parallel spins.", "Band gap (r²SCAN+D4): 1.56 eV, indirect, from a point near k = (0.28, 0, −0.25) to the zone-boundary point k = (0.5, 0, 0). The least direct gap is 1.62 eV, at the zone-boundary point k = (0.5, 0, 0). Here k is in the reciprocal axes of the conventional cell."]}, "run_times": {"this_calculation": ["r²SCAN+D4 single point, 2 runs (16 atoms, 24 k-points, spin-polarised): 23 to 32 s each on 4 vCPUs (Intel Xeon).", "r²SCAN+D4 single point (16 atoms, 120 k-points): 16 s on 16 vCPUs (Intel Xeon).", "r²SCAN+D4 relaxation (16 atoms, 24 k-points, 8 steps): 11 s on 16 vCPUs (Intel Xeon).", "r²SCAN+D4 relaxation (16 atoms, 16 k-points, 6 steps): 19 s on 4 vCPUs (Intel Xeon).", "r²SCAN+D4 single point with band energies (16 atoms, 24 k-points, bands at 78 k-points): 20 s on 16 vCPUs (Intel Xeon).", "r²SCAN+D4 single point with band energies (16 atoms, 24 k-points, bands at 21 k-points): 25 s on 4 vCPUs (Intel Xeon).", "Together these used 19 vCPU-minutes."]}}